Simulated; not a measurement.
{"material": "amorphous Fe₆₇P₁₈B₁₅", "nominal_atomic_percent": {"B": 15.0, "Fe": 67.0, "P": 18.0}, "how_its_cells_were_made": "The learned potential PET-OMat-S 1.0 cooled 4 melts of about 100 atoms (starting temperature 2200 to 2400 K) at 61 to 66 K/ps, with its pressure corrected to DFT's, to 45% of their starting temperature, and then to 300 K in a few ps. VASP, in r²SCAN at one k-point, with collinear spin from a ferromagnetic start, then relaxed each glass's atoms and volume at 0 K. So fast a quench leaves more disorder than a real glass has, and the composition may really crystallise or unmix.", "cell": "Number 4 of 4. One cell's values scatter about the glass's.", "atoms_in_the_cell": {"B": 15, "Fe": 69, "P": 19}, "structure": {"method": "A learned potential's quench, relaxed in r²SCAN by VASP.", "cubic_cell_side_angstrom": 10.366, "positions_angstrom": {"B": [[7.32, 8.76, 1.68], [4.15, 4.05, 6.97], [9.37, 2.78, 8.74], [6.69, 6.96, 1.68], [0.74, 5.25, 4.12], [8.89, 3.76, 10.24], [10.3, 2.43, 5.71], [8.46, 1.46, 1.98], [2.7, 3.39, 0.56], [5.65, 1.75, 3.11], [3.89, 3.79, 5.2], [10.25, 8.86, 1.7], [8.5, 0.1, 8.66], [0.76, 9.69, 0.32], [9.87, 5.32, 2.67]], "Fe": [[4.79, 6.55, 0.32], [4.46, 2.18, 1.3], [3.89, 5.76, 8.16], [3.35, 2.2, 6.54], [6.28, 0.02, 4.32], [3.76, 10.12, 5.18], [0.71, 7.65, 0.02], [8.86, 7.27, 1.74], [1.62, 3.21, 4.76], [7.76, 5.26, 2.81], [5.52, 3.91, 3.6], [10.36, 4.86, 6.21], [9.49, 7.15, 6.76], [2.75, 8.25, 3.75], [6.59, 0.03, 9.21], [2.31, 5.51, 0.03], [0.69, 2.92, 7.52], [7.58, 9.3, 6.77], [5.25, 5.38, 5.75], [2.97, 3.55, 8.73], [5.57, 8.05, 5.81], [10.16, 1.39, 3.84], [9.42, 3.31, 1.86], [5.14, 6.5, 3.18], [0.88, 6.97, 2.53], [1.45, 7.06, 7.72], [5.25, 8.53, 1.66], [1.35, 0.83, 6.17], [7.66, 1.96, 3.74], [1.21, 6.98, 5.23], [6.97, 2.96, 1.52], [3.8, 8.35, 7.51], [6.58, 0.41, 1.57], [7.62, 5.06, 6.71], [1.89, 2.2, 2.22], [3.77, 4.45, 1.93], [2.41, 4.84, 6.41], [4.88, 4.05, 10.06], [9.26, 6.35, 4.38], [9.47, 0.63, 6.77], [9.56, 3.8, 4.21], [7.2, 7.97, 3.61], [7.39, 3.54, 8.92], [6.87, 8.05, 10.18], [4.02, 0.18, 2.69], [2.8, 8.58, 0.97], [1.4, 4.5, 2.2], [8.81, 9.47, 0.22], [10.29, 0.96, 1.27], [2.94, 5.39, 4.08], [2.33, 0.78, 0.36], [7.44, 5.54, 0.06], [4.21, 1.29, 9.04], [8.65, 9.9, 2.67], [8.39, 1.66, 10.28], [0.02, 0.83, 9.16], [1.85, 9.44, 8.89], [5.51, 2.83, 7.71], [3.76, 2.32, 3.83], [8.58, 2.95, 6.65], [9.79, 8.89, 8.4], [7.43, 7.07, 7.97], [1.4, 9.89, 2.48], [10.0, 5.42, 0.57], [0.68, 3.15, 10.22], [5.67, 2.15, 5.36], [10.24, 8.66, 4.01], [9.41, 4.95, 8.54], [5.37, 0.17, 6.99]], "P": [[7.37, 4.03, 4.8], [3.16, 10.35, 7.27], [8.48, 10.3, 4.82], [3.08, 6.57, 2.08], [9.01, 7.08, 9.58], [6.11, 2.04, 9.98], [5.89, 4.95, 1.6], [7.47, 6.99, 5.66], [4.51, 10.23, 0.44], [2.03, 1.52, 8.54], [2.12, 0.82, 4.1], [0.59, 8.95, 6.47], [5.8, 8.55, 8.18], [7.27, 1.27, 7.33], [1.25, 4.95, 8.43], [4.96, 8.71, 3.83], [3.08, 7.55, 9.37], [3.44, 6.93, 5.94], [6.12, 5.32, 8.45]]}}, "density": {"method": "The volume that VASP's r²SCAN gave after the learned potential's quench.", "known_error": "Against 31 measured amorphous metals it was 3% high on average, and its root-mean-square error in a change was 9%.", "g_per_cm3": 6.86}}